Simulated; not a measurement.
{"formula": "K4Ac3PuS8", "space_group": "R-3m", "property": "magnetic ground state among collinear orders", "method": {"name": "r²SCAN+rVV10", "program": "dft", "known_error": "On compounds of Ce, Yb and the actinides in our tests, it told rightly whether a magnet has a net moment or is an antiferromagnet in 29 of 41, and gave moments to 30 of 43 that have no magnetic order."}, "notes": ["The moments are spins alone, and a site's is that within a sphere whose radius is about 0.4 of its atom's shortest bond.", "The values with spin–orbit coupling rest on a further run, with no atom moved and the spins started along c. All the others leave it out. A small change in an actinide's spin doesn't show that the coupling matters little.", "A partly filled 5f shell has several states in r²SCAN, and a calculation can end in one that is up to 0.1 eV per atom above the lowest, with another gap and another ranking of the magnetic orders.", "The moments on plutonium are the spins alone, without the orbital moment, which opposes the spin and is usually as large or larger. The real moments on plutonium, and their order, may be quite different, or they may vanish. With five 5f electrons plutonium's real moment is about 1 μB at most, and with six it is zero, so a larger spin here doesn't mean a larger real moment.", "r²SCAN puts the filled 5f levels of plutonium too high and the empty ones too low, so the real gap may be much wider than r²SCAN's.", "With spin–orbit coupling a gap in r²SCAN+rVV10 is usually too narrow, so it needn't be nearer the real one than the gap without."], "caution": "Some of these results are doubtful; see the notes after them.", "values": {"magnetic_order": "ferromagnetic", "kind_of_order_is_decided_in_this_method": false, "net_moment_μB_per_formula_unit": 5.0, "magnetisation_T": 0.12, "site_moments_μB": {"Pu": 4.78}, "with_spin_orbit": {"sizes_of_spin_moments_μB": {"Pu": 4.61}, "net_spin_moment_μB_per_formula_unit": 4.85}, "without_it_on_the_same_k_points": {"sizes_of_spin_moments_μB": {"Pu": 4.78}, "net_spin_moment_μB_per_formula_unit": 5.0}, "list_of_orders_from_another_structure_or_filling": [{"order": "spins opposed in 2/3 of the Pu–Pu pairs at 8.69 Å and 1/3 at 8.84 Å", "energy_meV_per_magnetic_atom": -1.6}, {"order": "spins opposed in none of the Pu–Pu pairs at 8.69 Å and all at 8.84 Å", "energy_meV_per_magnetic_atom": -0.1}, {"order": "parallel spins", "energy_meV_per_magnetic_atom": 0}, {"order": "spins opposed in 2/3 of the Pu–Pu pairs at 8.69 Å and 2/3 at 8.84 Å", "energy_meV_per_magnetic_atom": 0.8}]}, "structure": {"cell": {"a": 8.691, "c": 21.826}, "sites": [["K", "3a", 0, 0, 0], ["K", "9e", 0.5, 0, 0], ["Ac", "9d", 0.5, 0, 0.5], ["Pu", "3b", 0, 0, 0.5], ["S", "6c", 0, 0, 0.2404], ["S", "18h", 0.1603, 0.8397, 0.5711]], "relaxed_in": "r²SCAN+rVV10", "starting_structure": "a calculated one from the Alexandria database"}, "ground_state": {"method": "r²SCAN+rVV10", "program": "dft", "energy_above_hull_meV_per_atom": 11}, "notes_on_the_results": {"notes": ["By their coarse meshes of k-points, the list's energies can be several meV off.", "The runs in the list of orders had another structure, spin state or filling of the orbitals than the ground state, so their energies don't measure the coupling of its spins.", "The magnetic order is undecided, since the lowest states are too close to rank with confidence. One of them has opposed spins and no net moment, and the values are for another.", "This is the lowest state found from ten collinear starts. The list's distances and energies, per Pu, are from rougher runs with fewer k-points, on one structure close to the final one. With the two compared states relaxed and with the full k-points, the best other state lies 0.1 meV per Pu higher. In the rougher runs, an opposed order at +0.8 meV per Pu has a gap in r²SCAN+rVV10 that is 0.05 eV wider than parallel spins'.", "Parallel spins gain 238 meV per Pu on leaving the crystal's symmetry, under which the electrons share a degenerate level's orbitals equally. That comes from filling some of those orbitals rather than others, together with the distortion, and mostly from the filling if the atoms hardly move.", "Spin–orbit coupling, which the search of orders leaves out, splits an f shell's levels by itself, so the real crystal may gain nothing by distorting."]}}